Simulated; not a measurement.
{"formula": "Cu2HgI4", "space_group": "I-42m", "property": "refractive index and optical absorption", "method": {"name": "r²SCAN+rVV10 by independent particles, moved to HSE06's gap, without excitons, local fields, phonons or spin–orbit coupling", "program": "dft", "known_error": "In our tests on 54 crystals with direct gaps over 1.2 eV, it missed the refractive index measured below the gap by 3% on average, while Abbe numbers were about a quarter too high, and absorption near the edge was often only half the measured."}, "notes": ["The onsets share the error of HSE06's gap. In our tests on 80 compounds of Cu or Ag, HSE06 missed the measured gap by 0.35 eV on average, and was usually too narrow.", "The remaining notes are on the crystal's structure and ground state.", "r²SCAN binds monovalent Cu in halides too weakly against divalent Cu and the metal, by 0.3 to 0.5 eV for each Cu atom in our tests against measurement. So it makes the real CuCl, CuBr and CuI unstable, and halides with less Cu too stable.", "r²SCAN+rVV10 puts Cu's and Ag's filled d levels too high, so such a compound's gap is typically 1 to 2 eV too narrow, and can close.", "With spin–orbit coupling a gap in r²SCAN+rVV10 is usually too narrow, so it needn't be nearer the real one than the gap without."], "caution": "Some of these results are doubtful; see the notes after them.", "values": {"refractive_index_at_long_wavelengths": 2.43, "electronic_permittivity": 5.89, "refractive_index_at_589_nm": 2.75, "refractive_index_at_589_nm_by_polarisation": {"across c": 2.75, "along c": 2.74}, "birefringence_at_long_wavelengths": 0.008, "birefringence_at_589_nm": 0.002, "abbe_number": null, "onset_of_direct_absorption_at_1_per_μm_eV": 1.79, "onset_above_band_gap_eV": 0.01, "onset_of_direct_absorption_at_10_per_μm_eV": 2.5, "direct_absorption_at_589_nm_per_μm": 5.2, "efficiency_of_an_ideal_solar_cell_0.5_μm_thick_by_direct_absorption_percent": 26.7}, "measured": ["Measured on Cu2HgI4 (I-42m): refractive index 2.168 (film, at 1064 nm)."], "structure": {"cell": {"a": 6.03, "c": 12.348}, "sites": [["Cu", "4d", 0, 0.5, 0.25], ["Hg", "2a", 0, 0, 0], ["I", "8i", 0.2273, 0.2273, 0.3692]], "relaxed_in": "r²SCAN+rVV10", "starting_structure": "a measured one from the Crystallography Open Database"}, "ground_state": {"method": "r²SCAN+rVV10", "program": "dft", "energy_above_hull_meV_per_atom": 5, "magnetic_order": "none"}, "notes_on_the_results": {"notes": ["Every transition is moved up by 0.90 eV, which makes the least direct gap 1.78 eV, as in HSE06. That is also its band gap.", "The transition across r²SCAN+rVV10's least direct gap, at Γ, is allowed: its Kane energy 2|p|²/m is 2.47 eV, as a mean over polarisations (2.6 across c and 2.3 along c). That is summed over the 3 transitions within about 0.03 eV of the lowest.", "The polarisations' onsets lie close together: their spread, from where one reaches 1 per μm to where all do, is 0.01 eV.", "Up to 9 eV, the mean ε₂, smoothed, has peaks of 4.0 at 3.4 eV, 5.6 at 5.7 eV and 9.8 at 8.0 eV.", "Light of 589 nm lies above the direct gap, so the index there is the real part of a complex one, which we haven't tested and which can change fast with the wavelength. The mean index rises by 0.1338 from 656 to 486 nm, for an Abbe number of 13.0, which doesn't count, since the crystal absorbs at or near those wavelengths.", "Sunlight (AM1.5G) offers 20.2 mA/cm² above the band gap of 1.78 eV, of which a film 500 nm thick on a mirror, with no reflection at its front, absorbs 19.6. With only the radiative loss of a perfect absorber with that gap, a film's efficiency would be 26.7%. That is as uncertain as the absorption near the edge.", "The shift exceeds the gap that it corrects, so the strength of the absorption near the edge is uncertain.", "Spin–orbit coupling, which is left out, narrows the least direct gap by 0.25 eV, and may move the onsets by as much. The absorption at 589 nm could then be much stronger."]}, "run_times": {"this_property": ["HSE06 single point with band energies (7 atoms, 75 k-points, bands at 3 k-points): 34 s on 16 vCPUs (AMD EPYC).", "r²SCAN+rVV10 single point with independent-particle optics, 2 runs (7 atoms, 147 k-points): 33 s (1 k-point for the optics, 12 empty bands) and 2.8 min (40 empty bands) on 4 vCPUs (AMD EPYC).", "Together these used 22 vCPU-minutes."]}}